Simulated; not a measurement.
{"formula": "CuMnScSe3", "space_group": "P2_1/m", "property": "electric field gradients and quadrupole couplings", "method": {"name": "r²SCAN", "program": "dft", "known_error": "In our tests on 74 crystals, none a known magnet or with a U, 83 quadrupole couplings lay typically 10% from the measured ones, but small ones can be far off, and in four salts with nearly degenerate d orbitals Fe's Mössbauer splittings were mostly 1.6 to 3 times too large."}, "notes": ["The gradients are for atoms at rest. Vzz is the tensor's principal value of largest size. A coupling is the size of eQVzz/h, for the isotope's tabulated quadrupole moment Q (Stone, IAEA, INDC(NDS)-0833, 2021). A site's number counts its element's sites in the structure's order.", "The gradients are those of the magnetic state, whose order, uneven filling of the orbitals or slight distortion can give a site a gradient or an asymmetry that the structure's symmetry forbids. Where it makes a site's atoms differ, the largest is given. An NQR line leaves out the hyperfine field of that order, which would split it.", "The remaining notes are on the crystal's structure and ground state.", "r²SCAN can choose the wrong magnetic order, or give one to a crystal that really has none."], "caution": "Some of these results are doubtful; see the notes after them.", "values": {"sites": {"Cu": {"Vzz_1e21_V_per_m2": 1.53, "asymmetry": 0.03, "Vzz_axis": "towards a neighbouring Se", "isotope": "63Cu", "quadrupole_coupling_size_MHz": 8.12, "highest_NQR_line_MHz": 4.06}, "Mn": {"Vzz_1e21_V_per_m2": -1.9, "asymmetry": 0.98, "isotope": "55Mn", "quadrupole_coupling_size_MHz": 15.1, "highest_NQR_line_MHz": 4.01}, "Sc": {"Vzz_1e21_V_per_m2": 0.79, "asymmetry": 0.04, "isotope": "45Sc", "quadrupole_coupling_size_MHz": 4.21, "highest_NQR_line_MHz": 0.901}, "Se1": {"Vzz_1e21_V_per_m2": 4.78, "asymmetry": 0.35}, "Se2": {"Vzz_1e21_V_per_m2": -5.3, "asymmetry": 0.12}, "Se3": {"Vzz_1e21_V_per_m2": -8.56, "asymmetry": 0.91}}}, "structure": {"cell": {"a": 7.372, "b": 3.735, "c": 8.959, "beta": 101.43}, "sites": [["Cu", "2e", 0.0841, 0.25, 0.0794], ["Mn", "2e", 0.2035, 0.25, 0.7816], ["Sc", "2e", 0.6759, 0.25, 0.6745], ["Se", "2e", 0.069, 0.25, 0.3441], ["Se", "2e", 0.5955, 0.25, 0.3538], ["Se", "2e", 0.7269, 0.25, 0.9834]], "relaxed_in": "r²SCAN", "starting_structure": "a calculated one from the Open Quantum Materials Database"}, "ground_state": {"method": "r²SCAN", "program": "dft", "energy_above_hull_meV_per_atom": 81, "magnetic_order": "antiferromagnetic"}, "notes_on_the_results": {"notes": ["By Löwdin's projections, Cu's d orbitals hold 9.79 electrons, and dxy + dx²−y² − (dxz + dyz)/2 − dz² is 0.00, with z along the axis of Vzz. These counts move charge from anions to cations, so they compare only between sites with like neighbours, and to about 0.03 electron. A positive imbalance makes Vzz more positive, but uneven p orbitals, which aren't counted, often outweigh it.", "Where the asymmetry is near 1, Vzz's sign and axis say little.", "The remaining notes are on the crystal's structure and ground state.", "Without a U, the gap in r²SCAN of a compound with moments on an open d shell can be several times too narrow."]}, "run_times": {"this_property": ["r²SCAN single point with electric field gradients (24 atoms, 96 k-points, spin-polarised): 52 s on 16 vCPUs (AMD EPYC).", "r²SCAN single point (24 atoms, 96 k-points, spin-polarised): 59 s on 16 vCPUs (AMD EPYC).", "Together these used 30 vCPU-minutes."]}}